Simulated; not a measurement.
{"formula": "Ti2PtAu", "space_group": "P4/mmm", "property": "magnetic ground state among collinear orders", "method": {"name": "r²SCAN", "program": "dft", "known_error": "On metals with no moment on V to Ni or in an f shell in our tests, it told rightly whether a magnet has a net moment or is an antiferromagnet in 4 of 7, gave moments to 7 of 18 that have no magnetic order, and made weak magnets' moments several times too large. Its competing phases and elements may have used any of our builds. Put on one zero, their energies agreed within 0.13 meV per atom in nine of ten, but about one magnetic run in fifty ended in another state."}, "notes": ["The moments are spins alone, and a site's is that within a sphere whose radius is about 0.4 of its atom's shortest bond.", "The values with spin–orbit coupling rest on a further run, with no atom moved and the spins started along c. All the others leave it out.", "r²SCAN can give a metal moments that are too large, or that the real one lacks, and can choose the wrong order."], "caution": "Some of these results are doubtful; see the notes after them.", "values": {"magnetic_order": "antiferromagnetic", "kind_of_order_is_decided_in_this_method": true, "net_moment_μB_per_formula_unit": 0.0, "site_moments_μB": {"Ti": [0.72, -0.72]}, "with_spin_orbit": {"sizes_of_spin_moments_μB": {"Ti": 0.71}}, "without_it_on_the_same_k_points": {"sizes_of_spin_moments_μB": {"Ti": 0.71}}, "list_of_orders": [{"order": "the ground state's order (spins opposed in none of the Ti–Ti pairs at 2.84 Å, all at 3.82 Å and all at 4.13 Å)", "energy_meV_per_magnetic_atom": -13.9}, {"order": "spins opposed in none of the Ti–Ti pairs at 2.84 Å, all at 3.82 Å and none at 4.13 Å", "energy_meV_per_magnetic_atom": -6.0}, {"order": "parallel spins", "energy_meV_per_magnetic_atom": 0}, {"order": "spins opposed in none of the Ti–Ti pairs at 2.84 Å, none at 3.82 Å and all at 4.13 Å", "energy_meV_per_magnetic_atom": 0.8}]}, "structure": {"cell": {"a": 2.855, "c": 7.901}, "sites": [["Ti", "2g", 0, 0, 0.2406], ["Pt", "1c", 0.5, 0.5, 0], ["Au", "1d", 0.5, 0.5, 0.5]], "relaxed_in": "r²SCAN", "starting_structure": "a calculated one from the Alexandria database"}, "ground_state": {"method": "r²SCAN", "program": "dft", "energy_above_hull_meV_per_atom": 42}, "notes_on_the_results": {"notes": ["By their coarse meshes of k-points, the list's energies can be several meV off.", "Spins are parallel out to 2.85 Å, and opposed in all of the Ti–Ti pairs at 3.80 Å and in none at 4.04 Å. The spins form alternating (001) layers, 3.8 to 4.1 Å apart.", "This is the lowest state found from 13 collinear starts. The list's distances and energies, per Ti, are from rougher runs with fewer k-points, on the structure relaxed from parallel spins. With the two compared states relaxed and with the full k-points, this state lies 9.7 meV per Ti below parallel spins. The list leaves out further states, from +45 up."]}}